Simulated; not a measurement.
{"formula": "LaRu4Sb12", "space_group": "Im-3", "property": "surface energy and work function", "of": {"face": "(2 1 1)", "terminations": ["Sb, with LaRu2 at 0.09 Å beneath it as cut", "Sb, with Sb at 0.09 Å and Sb at 0.70 Å beneath it as cut"]}, "method": {"name": "r²SCAN on a slab", "program": "dft", "known_error": "In our r²SCAN tests, work functions were 0.2 eV too low on average and up to 0.7 (37 faces of 16 crystals), and five elements' mean surface energies within 21% of measurement; compounds' are untested."}, "notes": ["The surface stress is rough: in our test on one face of a metal, it went from 0.8 to 1.9 N/m with the mesh and the thickness.", "The slab's two sides differ, so its energy and stress are their means, and any pair of numbers is in the order of the terminations.", "The slab is bare and stoichiometric. A learned potential (PET-OMat) chose its cut and starting positions, from which r²SCAN relaxed it, with its middle held. A reconstruction may have been missed, and no other thickness was tried.", "The values leave out spin–orbit coupling."], "values": {"mean_surface_energy_J_per_m2": 1.14, "work_function_eV": [4.06, 4.7], "mean_tensile_surface_stress_averaged_over_directions_N_per_m": 0.4, "outer_atoms_move_out_from_slab_middle_A": [{"Sb": -0.1}, {"Sb": -0.14}]}, "structure": {"cell": {"a": 9.337}, "sites": [["La", "2a", 0, 0, 0], ["Ru", "8c", 0.25, 0.25, 0.25], ["Sb", "24g", 0, 0.1582, 0.3413]], "relaxed_in": "r²SCAN", "starting_structure": "a calculated one from the Materials Project", "slab": {"atoms": 51, "thickness_A": 11.4, "surface_cell": {"a": 8.09, "b": 13.2, "gamma": 90.0}}}, "ground_state": {"method": "r²SCAN", "program": "dft", "energy_above_hull_meV_per_atom": 0, "magnetic_order": "none"}, "notes_on_the_results": {"notes": ["The cut breaks 7.5 Ru–Sb (2.63 Å), 4.7 La–Sb (3.51 Å) and 3.7 Sb–Sb (2.95 to 2.96 Å) bonds per nm², for the two new faces together.", "Another cut of this face gives 1.16 J/m², as the mean of its two sides.", "The remaining notes are on the crystal's structure and ground state.", "The ground state's Fermi level lies about 0.7 eV below a gap of about 0.4 eV, with 1 hole between them for every 17 atoms."]}, "run_times": {"this_property": ["The learned potential PET-OMat, first guess at the structure, which DFT may not use (17 atoms): 7 s on 4 vCPUs (Intel Xeon).", "The learned potential PET-OMat, screening and relaxations of candidate slabs, 3 runs (at most 112 atoms): from 96 s (1 face) to 3.5 min (8 faces) on 16 vCPUs (AMD EPYC), summing to 7.0 min.", "r²SCAN relaxation in a fixed cell, 5 runs (cell with vacuum): from 82 s (34 atoms, 25 k-points, 7 steps) to 2.7 min (51 atoms, 15 k-points, 6 steps) on 16 vCPUs, summing to 12 min.", "r²SCAN single point, 9 runs: from 52 s (17 atoms, 504 k-points) to 3.0 min (51 atoms, 35 k-points, cell with vacuum) on 16 vCPUs, summing to 17 min.", "Together these used 9.6 vCPU-hours.", "These runs were for 5 cuts of its faces together."]}}